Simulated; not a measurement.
{"formula": "V4AuZnC2", "space_group": "P-6m2", "property": "electric field gradients and quadrupole couplings", "method": {"name": "r²SCAN", "program": "dft", "known_error": "These runs use's own PAW data, which differ from the ground state's."}, "notes": ["The gradients are for atoms at rest. Vzz is the tensor's principal value of largest size. A coupling is the size of eQVzz/h, for the isotope's tabulated quadrupole moment Q (Stone, IAEA, INDC(NDS)-0833, 2021). A site's number counts its element's sites in the structure's order.", "Spin–orbit coupling is left out, which can move the gradients at and beside Au. In our tests it moved some heavy elements' by next to nothing, and Bi's in Bi₂Se₃ by over half."], "caution": "Some of these results are doubtful; see the notes after them.", "structure": {"cell": {"a": 2.915, "c": 13.144}, "sites": [["V", "2g", 0, 0, 0.3359], ["V", "2h", "1/3", "2/3", 0.1717], ["Au", "1a", 0, 0, 0], ["Zn", "1d", "1/3", "2/3", 0.5], ["C", "2i", "2/3", "1/3", 0.2543]], "relaxed_in": "r²SCAN", "starting_structure": "a calculated one from the Open Quantum Materials Database"}, "values": {"sites": {"V1": {"Vzz_1e21_V_per_m2": 1.7, "asymmetry": 0.0, "isotope": "51V", "quadrupole_coupling_size_MHz": 2.14, "highest_NQR_line_MHz": 0.458}, "V2": {"Vzz_1e21_V_per_m2": 2.24, "asymmetry": 0.0, "isotope": "51V", "quadrupole_coupling_size_MHz": 2.81, "highest_NQR_line_MHz": 0.602}, "Au": {"Vzz_1e21_V_per_m2": -21.7, "asymmetry": 0.0, "Vzz_axis": "along c", "isotope": "197Au", "quadrupole_coupling_size_MHz": 287, "highest_NQR_line_MHz": 143}, "Zn": {"Vzz_1e21_V_per_m2": -7.42, "asymmetry": 0.0, "isotope": "67Zn", "quadrupole_coupling_size_MHz": 21.9, "highest_NQR_line_MHz": 6.57}, "C": {"Vzz_1e21_V_per_m2": 0.11, "asymmetry": 0.0}}}, "ground_state": {"method": "r²SCAN", "program": "dft", "energy_above_hull_meV_per_atom": 51, "magnetic_order": "none"}, "notes_on_the_results": {"notes": ["By Löwdin's projections in the DFT code, Au's d orbitals hold 9.60 electrons, and dxy + dx²−y² − (dxz + dyz)/2 − dz² is +0.07, with z along the axis of Vzz. These counts move charge from anions to cations, so they compare only between sites with like neighbours, and to about 0.03 electron. A positive imbalance makes Vzz more positive, but uneven p orbitals, which aren't counted, often outweigh it.", "The gradient at Au is less sure than the known error says. Those of linear gold(I) were 11 to 38% too small, and those of square-planar gold(III) up to 1.9 mm/s off, most of all where the measured one is near zero.", "At V1, V2, Zn and C, a coarser mesh of k-points may change the gradient by up to a quarter, or by 0.04 × 10²¹ V/m² where it is small."]}, "run_times": {"this_property": ["r²SCAN single point with electric field gradients (8 atoms, 5,488 k-points): 3.4 min on 4 vCPUs (Intel Xeon).", "r²SCAN single point with electric field gradients on a coarser k-mesh as a check (8 atoms, 2,420 k-points): 18 s on 4 vCPUs (Intel Xeon).", "r²SCAN single point (8 atoms, 1,156 k-points): 31 s on 4 vCPUs (AMD EPYC).", "Together these used 17 vCPU-minutes."]}}